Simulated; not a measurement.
{"formula": "Ni3Cr(PO4)4", "space_group": "Pm", "property": "plasma frequency and Fermi velocity", "method": {"name": "r²SCAN+U (U = 2.4 eV on Ni and 1 eV on Cr)", "program": "The DFT code and BoltzTraP2 26.3.1", "known_error": "In our tests on 28 metals, its plasma frequencies missed the measured ones by 13% in the median and were mostly too high, most of all in the magnets Fe and FeSn, at 1.7 and 2.6 times the measured."}, "notes": ["BoltzTraP2 interpolated the bands from 594 irreducible k-points. The sums over the Fermi surface are at 300 K, without spin–orbit coupling. The plasma frequency is Drude's, unscreened. All electrons are taken to have one mean free path λ, which isn't calculated. Correlations that make electrons heavier are left out.", "These figures depend on the U, and this method can leave a real Mott insulator metallic.", "These are the figures of the magnetic order that is given, and can change much with that order.", "The remaining notes are on the crystal's structure and ground state.", "r²SCAN+U can choose the wrong magnetic order, or give one to a crystal that really has none."], "caution": "Some of these results are doubtful; see the notes after them.", "structure": {"cell": {"a": 4.691, "b": 5.647, "c": 9.691, "beta": 90.4}, "sites": [["Ni", "1a", 0, 0, 0], ["Ni", "1a", 0.3805, 0, 0.5006], ["Ni", "1b", 0.5029, 0.5, 0.9539], ["Cr", "1b", 0.8853, 0.5, 0.4524], ["P", "1a", 0.5506, 0, 0.8201], ["P", "1a", 0.853, 0, 0.3123], ["P", "1b", 0.0561, 0.5, 0.1333], ["P", "1b", 0.319, 0.5, 0.6375], ["O", "1a", 0.17, 0, 0.3305], ["O", "1a", 0.2291, 0, 0.8383], ["O", "1a", 0.6078, 0, 0.667], ["O", "1a", 0.7609, 0, 0.1634], ["O", "1b", 0.1124, 0.5, 0.289], ["O", "1b", 0.2659, 0.5, 0.7907], ["O", "1b", 0.6339, 0.5, 0.6062], ["O", "1b", 0.7334, 0.5, 0.1156], ["O", "2c", 0.156, 0.2947, 0.5601], ["O", "2c", 0.2085, 0.2893, 0.0614], ["O", "2c", 0.7097, 0.2146, 0.3936], ["O", "2c", 0.7052, 0.2111, 0.8938]], "relaxed_in": "r²SCAN+U (U = 2.4 eV on Ni and 1 eV on Cr)", "starting_structure": "a calculated one from the Alexandria database"}, "values": {"plasma_frequency_eV": 0.37, "rms_fermi_velocity_1e5_m_per_s": 0.92, "resistivity_times_mean_free_path_1e-16_ohm_m2": 376, "lowest_plasma_frequency_eV": 0.21, "highest_plasma_frequency_eV": 0.5, "resistivity_times_mean_free_path_along_best_axis_1e-16_ohm_m2": 224, "resistivity_times_mean_free_path_along_worst_axis_1e-16_ohm_m2": 879, "spin_polarisation_of_current_percent": 100}, "ground_state": {"method": "r²SCAN+U", "program": "dft", "energy_above_hull_meV_per_atom": 108, "magnetic_order": "ferromagnetic"}, "notes_on_the_results": {"notes": ["The plasma frequency is 0.50 eV along b, 0.36 at 9° from a and 0.21 at 9° from the normal to the ab plane, with a root mean square of 0.37.", "The resistivity times λ is 224 × 10⁻¹⁶ Ω m² along b, 419 at 13° from a and 879 at 13° from the normal to the ab plane, with a harmonic mean of 376.", "The mean plasma frequency is 0.37 eV for the majority spin and 0.00 eV for the minority spin, which add in squares. In these sums the two spins have 0.07 and 0.00 states per eV and atom. With one relaxation time, the current's spin polarisation is 100%, in favour of the majority spin.", "In this method it has few carriers, whose number rests on a slight overlap of the bands, so these figures are only rough.", "The remaining notes are on the crystal's structure and ground state.", "The crystal comes out as a metal with its U, which suits insulators: a U favours moments, and an order of charges or orbitals that would open a gap can be missed."]}, "run_times": {"this_property": ["r²SCAN+U single point with band energies, 6 runs (24 atoms, 378 k-points, spin-polarised): from 85 s (bands at 84 k-points) to 2.1 min (bands at 320 k-points) on 16 vCPUs (AMD EPYC), summing to 11 min.", "BoltzTraP2, band interpolation and Boltzmann transport, 3 runs (24 atoms, 10 bands): from 3 s (84 irreducible k-points) to 5 s (594 irreducible k-points) on 4 vCPUs (AMD EPYC), summing to 11 s.", "Together these used 2.8 vCPU-hours."]}}